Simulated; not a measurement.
{"formula": "CuAuIn2S4", "space_group": "Fmm2", "property": "point defect", "of": {"defect": "interstitial S"}, "method": {"name": "r²SCAN supercell at one k-point, searched from several starting structures in PBEsol, corrected for its size, and set against HSE06's band edges", "program": "VASP 6.6.1, with our DFT code for the band edges and the permittivity, and pydefect 0.10.1 for the correction"}, "notes": ["Charges from +2 to −2 were calculated, in a supercell of 48 atoms whose images lie 10.6 Å apart. There, at one mean-value k-point, away from Γ, VASP relaxed 17 defect structures with PBEsol, and then, with r²SCAN, the best at each charge that the defect held. A relaxation stops, often at its first step in the second functional, once it is predicted to gain under 4 meV more in the first or 8 meV in the second, and that gain is counted. One that runs out of steps may have up to 50 meV left. The size correction (after Kumagai and Oba) uses a static permittivity of 10.2 to 12.8 by axis.", "Each charge's spin was chosen at a k-point that splits degenerate levels, and in PBEsol unless another came close there, so a higher one may be the true one. Only its likeliest places were calculated, so a lower one may have been missed. Only the nearest neighbours are listed, so longer bonds may be left out.", "The remaining notes are on the crystal's structure and ground state.", "r²SCAN puts Cu's and Ag's filled d levels too high, so such a compound's gap is typically 0.6 to 1.1 eV too narrow, and can close."], "caution": "Some of these results are doubtful; see the notes after them.", "structure": {"cell": {"a": 7.994, "b": 7.987, "c": 11.441}, "sites": [["Cu", "4a", 0, 0, 0], ["Au", "4a", 0, 0, 0.4008], ["In", "8b", 0.25, 0.25, 0.2263], ["S", "8c", 0, 0.2469, 0.0972], ["S", "8d", 0.2151, 0, 0.8612]], "relaxed_in": "r²SCAN", "starting_structure": "a calculated one from the Alexandria database"}, "values": {"host_band_gap_eV": 1.75, "stable_charges": null, "transition_levels": [{"charges": "+1/0", "above_valence_band_eV": null, "below_conduction_band_eV": null}], "formation_energy_with_fermi_level_at_valence_band_top_eV": {"+1": null, "0": 1.62, "-1": 3.54, "-2": 5.36}, "formation_energy_with_fermi_level_in_mid_gap_eV": 1.62, "growth_for_these_energies": {"favours_the_defect": "most", "chemical_potentials_from_elements_at_0_K_eV": {"S": -0.12}, "in_equilibrium_with": ["the phases into which the crystal would decompose, in its place", "solid AuInS₂ from OQMD", "solid CuInS₂ from the Materials Project", "solid AuS from our own calculations", "solid CuIn₅S₈ from the Materials Project"]}, "opposite_growth": {"chemical_potentials_from_elements_at_0_K_eV": {"S": -0.39}, "in_equilibrium_with": ["the phases into which the crystal would decompose, in its place", "elemental Au", "solid AuInS₂ from OQMD", "solid CuInS₂ from the Materials Project", "solid CuIn₅S₈ from the Materials Project"], "adds_to_formation_energy_eV": 0.27}, "unpaired_electrons": {"+1": 1, "0": 0}}, "ground_state": {"method": "r²SCAN", "program": "our DFT code", "energy_above_hull_meV_per_atom": 51, "magnetic_order": "none"}, "notes_on_the_results": {"notes": ["Aligned by the mean electrostatic potential, HSE06's valence-band top lies 0.65 eV below r²SCAN's, and its conduction-band bottom 0.12 eV above r²SCAN's, whose gap is 0.98 eV with the supercell's settings. These values leave out spin–orbit coupling, which hardly changes the ground state's gap. Unless it is said below, a deep level stays put while those edges move, so its depth changes by that edge's shift.", "No negative state was found to be stable in the gap (though the crossing (0/−1) lies only 0.17 eV inside the conduction band). It isn't clear whether one of its orbitals shifts with a band edge from r²SCAN to HSE06, which leaves its level (+2/+1) unsettled.", "At a charge of 0, it has 1 S at 2.11 Å and 1 In at 2.51 Å, and one S atom has moved 0.9 Å away from it. At a charge of +1, with one unpaired electron and 62% of the atoms' spin on two S, one Cu and one Au, it has 1 S at 2.08 Å, and one S atom has moved 1.0 Å away from it. At a charge of +2, it has 1 S at 2.01 Å and 1 Cu at 2.28 Å, and one S atom has moved 1.1 Å away from it.", "At a charge of −2 it or the atoms near it can rearrange, but the best such structure that was found seems to miss being stable by 0.24 eV (which isn't settled) where it comes nearest: it has 1 Cu at 2.30 Å, 2 In at 2.47 Å and 1 Au at 2.64 Å.", "These energies put the crystal 51 meV per atom above its competing phases of other formulas, so it is taken as level with them, which narrows the chemical potentials' range or fixes them. From its element at 0 K, whatever else that would form, it costs 0.12 eV less.", "The following capture's numbers are only for information, and aren't settled, since the energy of one of its two charges isn't. At a charge of +1 the defect can capture an electron from the conduction-band bottom, which frees 1.00 eV. The atoms then move, by 2.4 amu^½ Å in mass-weighted distance, and give 0.19 eV to phonons, so the emission peaks at 0.81 eV. Of that relaxation, 0.07 eV is the correction for the cell's size, mostly for the ions' polarisation beyond it. The motion and its forces are only those within the cell. By the forces that set off that motion, the phonons' mean energy is 25 meV. That makes the band 0.16 eV wide at half its height in the cold, and 0.24 eV at 300 K. The classical barrier to capture and the Huang–Rhys factor are too sensitive to the small forces that were left on the initial structure to be given. Any error in HSE06's gap passes into these energies. Stiff modes rule the phonons' mean energy, so a Huang–Rhys factor made from it would be a lower bound. In our tests in GaN, this method's emission peaks were 0.15 to 0.9 eV too low.", "This method gives each carrier all of its band edge's move from r²SCAN to HSE06, or none of it, though a carrier may really take a part. Carriers that several atoms near the defect share are given none, which may leave the calculated state too low at a charge of +2, +1 and −1. So the energy at a charge of +2 or +1 turns on that, and isn't settled. That leaves the list of stable charges and the levels (+2/+1) and (+1/0) unsettled.", "The energy at a charge of +2 turns on whether one of its orbitals shifts with a band edge from r²SCAN to HSE06, so neither that nor its levels are settled. Whether a charge more positive than +1 is stable isn't known, since that turns on an energy that this method can't give.", "These numbers aren't settled, and are only for information. The charges that came out stable are +2, +1 and 0. With the Fermi level at the valence-band top, the formation energy came out at 0.57 eV at a charge of +2 and 0.87 eV at +1. Counted from the valence-band top, the runs put the level (+2/+1) at 0.30 eV and the level (+1/0) at 0.75 eV.", "No growth is in equilibrium with so unstable a crystal. Its own atoms' chemical potentials are on average 0.05 eV higher than those that are used, and one element's may be many times that, which would shift the formation energies, but not the levels."], "on_the_method": {"known_error": "This sort of defect wasn't checked systematically, but donors' levels deeper than 0.1 eV were 0.4 eV from measured ones on average, and anion vacancies' 0.6 eV; formation energies were 0.5 eV off for Schottky and Frenkel pairs, nearly all in halides, and a like calculation of neutral oxygen vacancies was 0.8 eV off."}}, "run_times": {"this_property": ["Our DFT code, r²SCAN single point (8 atoms, 4×4×4 k-mesh): 11 s on 4 vCPUs (Intel Xeon).", "Our DFT code, HSE06 single point with band energies (8 atoms, 75 k-points, bands at 1 k-point): 56 s on 16 vCPUs (Intel Xeon).", "Our DFT code, r²SCAN single point with band energies (8 atoms, 5×5×5 k-mesh, bands at 4 k-points): 10 s on 4 vCPUs (Intel Xeon).", "Our DFT code, r²SCAN DFPT Γ-point phonons, permittivity and Born charges with their ground state (8 atoms, 128 k-points, 432-point k-mesh for the density and further k-points of its own for the field's response): 2.1 min on 16 vCPUs (Intel Xeon).", "pydefect, finite-size charge corrections, 21 runs: 2 to 4 s each on 4 vCPUs (AMD EPYC), summing to 54 s.", "Its runs, timed or not, include those on the perfect crystal, and any on an element, but not those behind its hull of competing phases."]}}